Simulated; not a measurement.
{"material": "amorphous SiO₂/largely crystalline HfO₂ with an oxide layer of 75% Dy and 25% Rb", "family": "dipole layers between amorphous silica and largely crystalline hafnia", "design": {"dopant": "Rb", "codopant": "Dy", "share": 75}, "added_cations_1e14_per_cm2": {"Dy": 5.44, "Rb": 1.81}, "method": "Learned potentials made this structure. NEP89 quenched the two films, and PET-MAD relaxed them, and then, with every mass set to 25 u, melted the middle of the stack at 5000 K, held it at 3200 K for 4.5 ps, cooled it to 1400 K in 9 ps and then to 100 K, and relaxed it. r²SCAN in our DFT code at 500 eV (PAW, Γ point, dipole correction) then relaxed it for up to 12 steps, towards 0.12 eV/Å. Atoms tagged 0 stayed where the potentials put them, and those tagged 2 moved as one body. The undoped stacks' and crystalline oxides' values were calculated beforehand in our DFT code, with the same PAW files. A threshold shift is the vacuum step of a blank, which is the same stack with a layer of HfO₂, less this stack's. The learned potential is poor for open 4f shells, so it melted Y in place of Dy, and only the DFT relaxation tells the two apart. There Dy is trivalent, with its 4f electrons held in the core, so their levels are left out of the gap.", "check_against_measurements": "This method missed its check: for six elements, differences between mean shifts were 0.32 V off, where 0.25 was allowed and predicting no change gives 0.44. That supports a large change's direction, and not its size. The other quantities are unchecked. Measured with Dy alone, in other stacks: about −0.25 V from a 1 nm cap, of which an unknown share reached the interface (Van Elshocht et al., Journal of Vacuum Science and Technology B 27, 209, 2009). No measured shift was compared for Rb.", "limits": "There is no silicon channel, gate metal or fixed charge, and the layer was put at the interface by hand. The potentials have no explicit long-range electrostatics. PET-MAD's energies favour large dipoles more than r²SCAN's do, so it probably exaggerates differences between layers. The slab's free faces can set its gap. The melt's height is fixed by an assumed volume for each oxide, which the added thickness mostly repeats.", "note": "This is one small glass. Its step scatters from glass to glass by 0.6 to 1.2 V, depending on the layer, so only the mean of many is a prediction. A state's shares are as our DFT code divides it among the atoms, and another division would give other shares.", "caution": "Some of these results are doubtful; see the notes after them.", "zero_of_the_shifts": "The blank only adds HfO₂ to HfO₂, which should shift nothing, yet its vacuum step lies 0.26 ± 0.05 V from that of the stack with no layer, for an unknown cause. So the zero of these shifts is unsure by about that much, and those from the blank were mostly more negative than the measured ones.", "threshold_shift_of_all_cells_V": {"mean": -0.789, "standard_error": 0.092, "cells": 127, "mean_from_the_stack_with_no_layer": -0.521}, "r2SCAN": {"vacuum_step_hafnia_less_silica_eV": -1.506, "slab_gap_eV": 3.955, "highest_filled_state_shares": {"O": 0.94, "Si": 0.03, "Hf": 0.01, "Dy": 0.03, "Rb": 0.0}, "lowest_empty_state_shares": {"O": 0.43, "Si": 0.0, "Hf": 0.57, "Dy": 0.0, "Rb": 0.0}, "threshold_shift_V": 0.006, "largest_force_left_eV_per_angstrom": 0.081, "dopants": {"Dy": {"effective_coordination_number": 4.61, "oxygen_bond_angstrom": 2.221, "share_of_its_oxygens_on_Si": 0.57, "share_of_its_oxygens_on_Hf": 0.43}, "Rb": {"effective_coordination_number": 6.68, "oxygen_bond_angstrom": 2.96, "share_of_its_oxygens_on_Si": 0.5, "share_of_its_oxygens_on_Hf": 0.64}}, "Si_O_Si_bridges": 42, "oxygens_on_one_Si": 12, "O_O_bonds": 0}, "structure_from_the_learned_potentials": {"cell_angstrom": [10.5, 10.5, 29.0], "elements": "O Si O O O O Si O O O Si O O O Si O O Si O Si O Si O O O Si O Si Si O Si Si O O O O Si O O O O O Si O O O O O Si Si Si Si O O O O O O O O Si O O Si Si Si O O Si O Si O O Hf O Hf Hf Hf Hf O Hf O Hf Hf O O Hf O Hf O Hf O Hf O O Hf O O O Hf O Hf O O O O O O O O O O Hf O O O O O O O O O O O Hf Hf Hf O Hf O O Hf O O O O Hf O Hf O Hf O O O Dy O O Dy Dy O O O O Dy Dy O O Dy O Rb O Rb", "tags": "010100001001101001000101011101000010001111011110110101011011111010010011112211221221121212112222111112212221122121222111122212211112121112222121111111111111111111", "positions_angstrom": [[2.121, 7.28, 5.071], [6.514, 8.92, 9.745], [10.264, 1.556, 7.806], [4.445, 3.776, 13.123], [2.691, 8.242, 7.561], [8.355, 8.876, 6.626], [4.831, 10.38, 5.955], [0.05, 10.174, 5.845], [5.945, 2.254, 11.512], [6.27, 8.581, 8.194], [0.687, 0.964, 6.583], [2.285, 9.265, 11.504], [1.188, 2.515, 9.932], [10.127, 7.461, 5.442], [0.938, 8.454, 11.059], [0.096, 8.623, 7.858], [5.405, 4.219, 6.221], [5.998, 5.846, 9.867], [1.073, 3.748, 7.411], [0.381, 2.865, 8.565], [3.674, 9.359, 5.376], [8.331, 3.883, 9.853], [3.021, 3.514, 5.548], [7.965, 8.774, 10.473], [0.8, 4.905, 5.087], [5.668, 3.765, 12.081], [6.95, 4.361, 12.882], [4.953, 0.098, 15.119], [0.868, 6.426, 5.655], [5.292, 4.873, 10.938], [1.425, 3.586, 5.836], [3.498, 0.993, 8.178], [4.831, 1.484, 5.481], [4.603, 10.494, 7.547], [6.235, 0.056, 9.838], [6.742, 6.724, 6.464], [9.913, 8.779, 6.396], [4.023, 2.496, 7.78], [3.344, 0.532, 9.69], [2.305, 4.082, 11.7], [8.297, 0.88, 11.102], [8.874, 3.693, 11.359], [6.857, 8.356, 6.708], [3.474, 6.277, 12.935], [0.287, 7.528, 12.172], [9.617, 3.843, 8.917], [7.566, 5.355, 9.776], [1.055, 6.288, 7.274], [3.08, 4.722, 13.0], [8.533, 3.861, 12.939], [1.317, 7.613, 8.164], [8.905, 9.889, 11.286], [0.813, 2.128, 5.433], [10.385, 9.677, 10.681], [2.126, 0.716, 7.325], [4.644, 9.915, 11.838], [2.727, 1.411, 11.93], [6.137, 9.443, 5.712], [7.329, 2.64, 9.445], [1.366, 7.527, 9.764], [3.302, 0.042, 11.245], [0.567, 2.328, 12.703], [2.246, 4.383, 14.347], [5.452, 5.758, 6.834], [6.898, 1.428, 10.467], [3.242, 7.932, 6.043], [4.287, 6.706, 6.228], [5.811, 7.464, 10.396], [4.372, 2.923, 6.236], [5.309, 5.519, 8.441], [1.621, 2.603, 11.531], [9.394, 5.112, 13.529], [2.696, 9.511, 18.078], [7.655, 5.745, 18.433], [2.48, 3.35, 21.908], [4.23, 4.765, 22.394], [6.925, 7.984, 15.512], [9.728, 0.986, 19.981], [4.23, 10.012, 22.407], [5.984, 5.877, 22.113], [5.669, 8.261, 19.892], [9.478, 3.347, 21.912], [0.73, 4.762, 22.394], [2.452, 8.593, 19.783], [5.016, 8.904, 15.058], [2.479, 0.625, 22.111], [9.297, 8.441, 19.763], [4.228, 8.638, 23.879], [9.668, 2.708, 17.448], [7.726, 3.389, 23.866], [4.192, 0.372, 18.369], [3.17, 1.968, 18.708], [9.48, 2.096, 23.495], [2.479, 8.598, 21.924], [4.226, 3.393, 23.864], [0.731, 10.01, 22.407], [8.568, 2.624, 13.905], [7.982, 10.024, 20.316], [5.324, 0.625, 16.672], [0.512, 5.847, 18.459], [7.466, 7.328, 19.831], [7.732, 4.762, 22.397], [0.729, 6.196, 23.924], [5.952, 9.361, 18.333], [4.23, 0.954, 23.924], [5.977, 3.352, 21.91], [5.977, 8.6, 21.924], [0.781, 4.739, 20.239], [7.551, 4.647, 20.228], [0.73, 0.952, 23.925], [0.732, 3.391, 23.864], [0.604, 9.962, 20.34], [2.48, 7.343, 23.503], [0.765, 7.485, 19.638], [7.735, 6.196, 23.927], [9.48, 0.619, 22.116], [5.982, 0.625, 22.113], [6.646, 7.382, 13.584], [0.439, 2.206, 18.99], [8.187, 1.692, 16.552], [9.273, 7.188, 18.157], [9.481, 5.875, 22.109], [9.478, 8.596, 21.922], [4.23, 6.198, 23.923], [6.03, 3.347, 19.717], [7.728, 10.01, 22.409], [5.98, 2.1, 23.494], [8.914, 7.508, 15.061], [2.376, 3.539, 19.605], [4.24, 4.22, 20.193], [5.872, 1.438, 19.076], [2.481, 2.101, 23.493], [4.189, 9.846, 20.286], [2.478, 5.877, 22.108], [9.412, 10.037, 18.365], [0.386, 2.983, 15.931], [7.334, 0.402, 17.917], [7.73, 0.951, 23.929], [9.481, 7.343, 23.503], [0.73, 8.638, 23.879], [5.982, 7.346, 23.504], [7.848, 9.598, 16.259], [7.725, 8.637, 23.88], [6.303, 4.299, 18.027], [10.114, 8.728, 16.419], [3.458, 0.645, 14.855], [0.859, 6.693, 16.576], [1.478, 1.518, 14.526], [8.392, 0.608, 14.465], [8.316, 1.978, 19.033], [0.052, 0.001, 15.216], [3.987, 7.305, 19.563], [6.211, 0.609, 14.265], [4.72, 8.015, 12.839], [8.789, 7.213, 12.925], [8.76, 9.513, 12.841], [6.632, 6.713, 16.958], [0.414, 5.042, 15.141], [9.37, 4.674, 17.72], [3.762, 6.522, 16.721], [2.105, 4.718, 18.04], [5.897, 3.268, 15.5]]}, "structure_after_r2SCAN": {"cell_angstrom": [10.5, 10.5, 29.0], "elements": "O Si O O O O Si O O O Si O O O Si O O Si O Si O Si O O O Si O Si Si O Si Si O O O O Si O O O O O Si O O O O O Si Si Si Si O O O O O O O O Si O O Si Si Si O O Si O Si O O Hf O Hf Hf Hf Hf O Hf O Hf Hf O O Hf O Hf O Hf O Hf O O Hf O O O Hf O Hf O O O O O O O O O O Hf O O O O O O O O O O O Hf Hf Hf O Hf O O Hf O O O O Hf O Hf O Hf O O O Dy O O Dy Dy O O O O Dy Dy O O Dy O Rb O Rb", "tags": "010100001001101001000101011101000010001111011110110101011011111010010011112211221221121212112222111112212221122121222111122212211112121112222121111111111111111111", "positions_angstrom": [[2.121, 7.28, 5.071], [6.489, 8.906, 9.738], [10.264, 1.556, 7.806], [4.402, 3.741, 13.083], [2.691, 8.242, 7.561], [8.355, 8.876, 6.626], [4.831, 10.38, 5.955], [0.05, 10.174, 5.845], [5.91, 2.239, 11.466], [6.27, 8.581, 8.194], [0.687, 0.964, 6.583], [2.26, 9.209, 11.513], [1.161, 2.483, 9.934], [10.127, 7.461, 5.442], [0.907, 8.406, 11.064], [0.096, 8.623, 7.858], [5.405, 4.219, 6.221], [5.998, 5.826, 9.865], [1.073, 3.748, 7.411], [0.381, 2.865, 8.565], [3.674, 9.359, 5.376], [8.328, 3.832, 9.844], [3.021, 3.514, 5.548], [7.971, 8.734, 10.373], [0.8, 4.905, 5.087], [5.632, 3.741, 12.053], [6.931, 4.289, 12.859], [4.774, -0.115, 15.002], [0.868, 6.426, 5.655], [5.265, 4.868, 10.93], [1.425, 3.586, 5.836], [3.498, 0.993, 8.178], [4.831, 1.484, 5.481], [4.603, 10.494, 7.547], [6.219, 0.037, 9.828], [6.742, 6.724, 6.464], [9.913, 8.779, 6.396], [4.023, 2.496, 7.78], [3.317, 0.518, 9.681], [2.216, 4.01, 11.739], [8.244, 0.805, 11.163], [8.85, 3.596, 11.346], [6.857, 8.356, 6.708], [3.386, 6.216, 12.878], [0.238, 7.46, 12.147], [9.617, 3.848, 8.913], [7.557, 5.307, 9.798], [1.055, 6.288, 7.274], [3.02, 4.665, 13.003], [8.494, 3.718, 12.927], [1.317, 7.613, 8.164], [8.862, 9.803, 11.269], [0.813, 2.128, 5.433], [10.368, 9.65, 10.712], [2.126, 0.716, 7.325], [4.621, 9.864, 11.773], [2.658, 1.337, 11.93], [6.137, 9.443, 5.712], [7.356, 2.573, 9.422], [1.354, 7.507, 9.76], [3.266, -0.004, 11.225], [0.48, 2.227, 12.687], [2.245, 4.365, 14.392], [5.452, 5.758, 6.834], [6.888, 1.392, 10.464], [3.242, 7.932, 6.043], [4.287, 6.706, 6.228], [5.799, 7.438, 10.381], [4.372, 2.923, 6.236], [5.309, 5.519, 8.441], [1.556, 2.531, 11.541], [9.376, 4.945, 13.535], [2.358, 9.316, 17.952], [7.328, 5.439, 18.303], [2.111, 3.044, 21.786], [3.862, 4.458, 22.272], [6.759, 7.724, 15.374], [9.408, 0.702, 19.879], [3.861, 9.705, 22.285], [5.616, 5.57, 21.991], [5.328, 7.999, 19.756], [9.11, 3.04, 21.79], [0.361, 4.455, 22.272], [2.115, 8.365, 19.642], [4.888, 8.704, 14.909], [2.111, 0.318, 21.989], [8.947, 8.154, 19.647], [3.86, 8.331, 23.757], [9.445, 2.43, 17.334], [7.357, 3.082, 23.744], [3.915, 0.115, 18.234], [2.943, 1.736, 18.598], [9.112, 1.789, 23.373], [2.111, 8.292, 21.802], [3.858, 3.086, 23.742], [0.362, 9.703, 22.285], [8.461, 2.455, 13.862], [7.632, 9.728, 20.198], [5.112, 0.399, 16.564], [0.176, 5.603, 18.36], [7.095, 7.025, 19.684], [7.363, 4.456, 22.275], [0.361, 5.89, 23.802], [5.64, 9.104, 18.208], [3.862, 0.647, 23.802], [5.608, 3.045, 21.788], [5.609, 8.293, 21.802], [0.435, 4.482, 20.115], [7.181, 4.328, 20.098], [0.362, 0.646, 23.803], [0.364, 3.084, 23.742], [0.275, 9.683, 20.229], [2.112, 7.037, 23.381], [0.436, 7.243, 19.522], [7.367, 5.889, 23.805], [9.111, 0.312, 21.994], [5.614, 0.318, 21.991], [6.564, 7.227, 13.426], [0.177, 1.913, 18.926], [7.966, 1.445, 16.425], [8.946, 6.884, 18.067], [9.113, 5.568, 21.987], [9.11, 8.289, 21.8], [3.861, 5.891, 23.801], [5.611, 3.096, 19.593], [7.36, 9.703, 22.287], [5.612, 1.794, 23.372], [8.748, 7.317, 14.977], [2.003, 3.25, 19.463], [3.845, 3.986, 20.093], [5.595, 1.178, 18.969], [2.112, 1.794, 23.371], [3.85, 9.592, 20.155], [2.11, 5.57, 21.986], [9.11, 9.738, 18.269], [0.238, 2.663, 15.865], [7.043, 0.151, 17.773], [7.362, 0.644, 23.807], [9.113, 7.036, 23.381], [0.362, 8.331, 23.757], [5.613, 7.039, 23.382], [7.606, 9.366, 16.138], [7.357, 8.33, 23.758], [5.893, 4.063, 17.919], [9.902, 8.513, 16.355], [3.257, 0.37, 14.761], [0.613, 6.489, 16.539], [1.268, 1.205, 14.456], [8.176, 0.413, 14.366], [8.062, 1.682, 18.871], [-0.181, -0.243, 15.129], [3.639, 7.069, 19.399], [6.009, 0.466, 14.164], [4.656, 7.911, 12.702], [8.74, 7.032, 12.862], [8.659, 9.337, 12.79], [6.409, 6.397, 16.758], [0.342, 4.75, 15.163], [9.067, 4.376, 17.587], [3.528, 6.185, 16.567], [1.698, 4.377, 17.864], [5.756, 3.081, 15.396]]}, "notes_on_the_results": {"known_limit": "Where our DFT code holds a lanthanide's 4f shell in the core, it uses pslibrary's PAW files with an added f projector. That projector was set by agreement with VASP, so a repeat in VASP isn't wholly independent. "}, "run_times": ["melt and quench of 2 cells with the learned potential PET-MAD, 64 runs (162 atoms): 2,013 to 7,165 s each on 4 vCPUs (AMD EPYC, Intel Xeon).", "r²SCAN relaxation in our DFT code, 127 runs (162 atoms): 134 to 1,082 s each on 16 vCPUs (AMD EPYC, Intel Xeon).", "HSE06 single point in our DFT code, 4 runs (162 atoms): 441 to 840 s each on 16 vCPUs (AMD EPYC, Intel Xeon)."]}